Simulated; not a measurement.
{"formula": "Li3Sr2NbN4", "space_group": "Pnnm", "property": "band gap under pressure", "method": {"name": "r²SCAN, from cells of slightly less and more volume with the shape and atoms relaxed, at 0 K", "program": "dft", "known_error": "In our tests of r²SCAN on nine mostly stiff crystals without moments, the gap's dE/d ln V was on average 1.0 eV from the measured one and its dE/dP 7 meV per GPa, though a soft crystal's error per GPa can be many times that."}, "notes": ["The remaining notes are on the crystal's structure and ground state.", "The gap in r²SCAN is typically 20 to 30% too narrow, by our tests."], "caution": "Some of these results are doubtful; see the notes after them.", "values": {"gap_slope_with_pressure_meV_per_GPa": -2.6, "gap_slope_with_log_volume_eV": 0.24, "least_direct_gap_slope_with_log_volume_eV": 0.23, "hydrostatic_bulk_modulus_GPa": 91.5}, "structure": {"cell": {"a": 8.688, "b": 8.96, "c": 6.982}, "sites": [["Li", "4g", 0.2036, 0.4208, 0], ["Li", "8h", 0.0198, 0.3658, 0.2397], ["Sr", "4e", 0, 0, 0.2602], ["Sr", "4g", 0.2403, 0.7518, 0], ["Nb", "4g", 0.2864, 0.1368, 0], ["N", "4g", 0.0743, 0.2211, 0], ["N", "4g", 0.4538, 0.2822, 0], ["N", "8h", 0.1975, 0.5189, 0.2649]], "relaxed_in": "r²SCAN", "starting_structure": "a calculated one from the Materials Project"}, "ground_state": {"method": "r²SCAN", "program": "dft", "energy_above_hull_meV_per_atom": 0, "band_gap_eV": 2.54, "magnetic_order": "none"}, "notes_on_the_results": {"notes": ["With 2% less and more volume (steps of 0.02 in ln V), and the shape and atoms relaxed, the pressure changes by +1.91 and −1.75 GPa, which is a bulk modulus of 91.5 GPa. Each 1% of volume changes a by 0.26%, b by 0.35% and c by 0.38%.", "The r²SCAN gap changes by −5 meV when squeezed and by +4 meV when stretched, so dE/d ln V is 0.24 eV and dE/dP is −2.6 meV per GPa.", "The gap stays direct, so the least direct gap has nearly the same slope.", "A slope of under 1 eV in the volume is within the method's error, so even its sign is unsure."]}, "run_times": {"this_property": ["r²SCAN relaxation in a fixed cell, 6 runs (40 atoms, 72 k-points): from 26 s (3 steps) to 44 s (6 steps) on 16 vCPUs (AMD EPYC), summing to 3.2 min.", "r²SCAN single point with band energies, 3 runs (40 atoms, 16 k-points): from 14 s to 24 s (both of those: bands at 48 k-points) on 16 vCPUs (AMD EPYC), summing to 61 s.", "Together these used 67 vCPU-minutes."]}}